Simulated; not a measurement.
{"formula": "SnGe(PO4)2", "space_group": "C2/m", "property": "refractive index and optical absorption", "method": {"name": "r²SCAN by independent particles, moved to HSE06's gap, without excitons, local fields, phonons or spin–orbit coupling", "program": "dft", "known_error": "In our tests on 54 crystals with direct gaps over 1.2 eV, it missed the refractive index measured below the gap by 3% on average, while Abbe numbers were about a quarter too high, and absorption near the edge was often only half the measured."}, "notes": ["Coordinates of k are in the reciprocal axes of the conventional cell.", "The remaining notes are on the crystal's structure and ground state.", "The gap in r²SCAN is typically 20 to 30% too narrow, by our tests."], "caution": "Some of these results are doubtful; see the notes after them.", "structure": {"cell": {"a": 7.846, "b": 5.111, "c": 7.329, "beta": 93.12}, "sites": [["Sn", "2a", 0, 0, 0], ["Ge", "2c", 0, 0, 0.5], ["P", "4i", 0.3641, 0, 0.707], ["O", "4i", 0.231, 0, 0.5475], ["O", "4i", 0.301, 0, 0.8976], ["O", "8j", 0.0214, 0.2528, 0.3136]], "relaxed_in": "r²SCAN", "starting_structure": "a calculated one from the Open Quantum Materials Database"}, "values": {"refractive_index_at_long_wavelengths": 1.83, "electronic_permittivity": 3.35, "refractive_index_at_589_nm": 1.86, "refractive_index_at_589_nm_by_polarisation": {"at 16° from a": 1.84, "along b": 1.85, "at 13° from c": 1.89}, "birefringence_at_long_wavelengths": 0.048, "birefringence_at_589_nm": 0.048, "abbe_number": 37, "onset_of_direct_absorption_at_1_per_μm_eV": 5.54, "onset_above_band_gap_eV": 0.25, "onset_of_direct_absorption_at_10_per_μm_eV": 5.62, "direct_absorption_at_589_nm_per_μm": 0, "efficiency_of_an_ideal_solar_cell_0.5_μm_thick_by_direct_absorption_percent": 0.0}, "ground_state": {"method": "r²SCAN", "program": "dft", "energy_above_hull_meV_per_atom": 37, "magnetic_order": "none"}, "notes_on_the_results": {"notes": ["Every transition is moved up by 0.85 eV, which makes the least direct gap 5.54 eV, as in HSE06. The band gap in HSE06 is 5.28 eV, and without phonons nothing is absorbed between the two.", "The transition across r²SCAN's least direct gap, at the zone-boundary point k = (0, 0, 0.5), is allowed: its Kane energy 2|p|²/m is 4.13 eV, as a mean over polarisations.", "The polarisations' onsets lie close together: their spread, from where one reaches 1 per μm to where all do, is 0.02 eV.", "Up to 13 eV, the mean ε₂, smoothed, has peaks of 3.4 at 5.9 eV, 3.4 at 6.6 eV and 5.3 at 7.9 eV.", "Spin–orbit coupling, which is left out, narrows the least direct gap by 0.06 eV, and may move the onsets by as much.", "The onsets share the error of HSE06's gap. In our tests on crystals other than halides to which it gave 4 to 6 eV, HSE06 missed 14 measured band gaps by 0.4 eV on average, nearly always too narrow, and 28 edges of absorption by as much, either way."]}, "run_times": {"this_property": ["HSE06 single point with band energies, 2 runs (12 atoms, 48 k-points): 11 s (bands at 1 k-point) and 14 s (bands at 6 k-points) on 16 vCPUs (AMD EPYC).", "r²SCAN single point with independent-particle optics, 2 runs (12 atoms, 120 k-points): 12 s (1 k-point for the optics, 22 empty bands) and 2.9 min (34 empty bands) on 4 vCPUs (AMD EPYC).", "Together these used 19 vCPU-minutes."]}}